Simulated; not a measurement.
{"formula": "Nb3CoAl3Ge2", "space_group": "P-62m", "property": "orbital make-up of the electronic states", "method": {"name": "r²SCAN, with Löwdin's projections of the states", "program": "our DFT code", "known_error": "In our tests on 61 crystals, our DFT code and VASP agreed within 0.05 eV on a centre and 1 point on a share nine times in ten, but another choice of orbitals often changes a share by 10 to 60% of itself, and typically moves a centre by 0.1 eV, or by 0.3 for an early metal's d and 0.7 for a metal's p."}, "notes": ["Our DFT code projects the states on free atoms' orbitals, made orthogonal by Löwdin's method, and our own script averages over energy, so counts and shares are approximate.", "A shell's centre is the mean energy of the middle 80% of its filled states, over all its element's atoms, and its marks are the means around their 10% and 90% points. Its count includes its share of the bonds, so a formally empty shell has one too.", "Energies are from the Fermi level, and states are counted down to −12 eV, or −17 for Nb 4d, Al 3p, Ge 4s and Ge 4p. A shell may have gaps between its marks, so its centre is a mean and needn't be a level. Weight in a distant band can pull a mark far out, and the centre too.", "Densities of states are of both spins, and are converged to about 5%, except beside narrow peaks and in dips. Those at the Fermi level are averaged over about 0.1 eV, so beside a steep edge they take in its tail.", "The rest of the states lies in shells that aren't named, such as most elements' outer s, or in no orbital, as between the atoms. Most metals' empty p shells aren't projected on, so their neighbours' counts and shares take in part of that weight.", "The remaining notes are on the crystal's structure and ground state.", "r²SCAN puts the magnetic metals Cr, Fe and Co too low in energy beside many of their compounds, so one that has been made can seem unstable, most of all where that element is among its competing phases."], "values": {"filled_shells": {"Nb 4d": {"electrons_per_atom": 4.5, "centre_eV": -2.37, "lower_mark_eV": -6.2, "upper_mark_eV": -0.3}, "Co 3d": {"electrons_per_atom": 8.1, "centre_eV": -1.85, "lower_mark_eV": -3.4, "upper_mark_eV": -0.4}, "Al 3p": {"electrons_per_atom": 2.1, "centre_eV": -4.13, "lower_mark_eV": -9.1, "upper_mark_eV": -1.1}, "Ge 4s": {"electrons_per_atom": 1.1, "centre_eV": -10.01, "lower_mark_eV": -11.3, "upper_mark_eV": -5.9}, "Ge 4p": {"electrons_per_atom": 2.9, "centre_eV": -4.07, "lower_mark_eV": -6.9, "upper_mark_eV": -1.9}}, "states_at_the_fermi_level_per_eV_per_atom": 0.28, "mean_states_per_eV_per_atom_in_ranges_from_the_fermi_level": {"−1.5 to 0 eV": 0.68, "−0.3 to 0 eV": 0.86, "0 to 0.3 eV": 0.24, "0 to 1.5 eV": 0.47}, "shares_at_the_fermi_level_percent": {"Nb 4d": 61, "Co 3d": 24, "Al 3p": 8, "Ge 4p": 3, "the rest": 4}, "states_at_the_fermi_level_per_eV_per_atom_of_its_element": {"Nb 4d": 0.51, "Co 3d": 0.6, "Al 3p": 0.068, "Ge 4s": 0.003, "Ge 4p": 0.043}}, "structure": {"cell": {"a": 6.629, "c": 3.58}, "sites": [["Nb", "3f", 0.399, 0, 0], ["Co", "1a", 0, 0, 0], ["Al", "3g", 0.7598, 0, 0.5], ["Ge", "2d", "1/3", "2/3", 0.5]], "relaxed_in": "r²SCAN", "starting_structure": "a calculated one from the Alexandria database"}, "ground_state": {"method": "r²SCAN", "program": "our DFT code", "energy_above_hull_meV_per_atom": 99, "magnetic_order": "none"}, "notes_on_the_results": {"notes": ["Within 1.5 eV of the Fermi level the density of states, per eV and atom and averaged over about 0.1 eV, is highest (1.24) at −0.30 eV. It stays above half of that from −0.62 to −0.12 eV. Within 1.5 eV of the Fermi level it is lowest (0.21) at +0.10 eV."]}, "run_times": {"this_property": ["Our DFT code, r²SCAN single point with density of states (9 atoms, 360 k-points, 2,592-point k-mesh for the density of states): 20 s on 16 vCPUs (AMD EPYC)."]}}